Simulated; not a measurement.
{"formula": "CeB6", "space_group": "Pm-3m", "property": "relaxed structure and ground state", "method": {"name": "LDA", "program": "dft", "in_general": "The crystal is relaxed with density functional theory in a plane-wave PAW code, using LDA, the local density approximation, with spin. DFT starts from a learned potential's guess (PET-MAD or PET-OMat) where that lies near the starting structure, and from the starting structure too where the guess goes far. A few collinear magnetic orders are tried wherever a moment survives, and the relaxation keeps the starting symmetry unless such an order lowers it. All this is at 0 K, for perfectly ordered crystals, without zero-point energy, spin–orbit coupling, a Hubbard U or long-range dispersion forces.", "caveats": ["Its PAW files were made for PBE, and in tests two programs' LDA formation energies typically differed by 0.01 eV per atom, and by 0.02 in oxides."]}, "notes": ["Ce's 4f electrons are in the valence. Functionals often place such levels poorly, and we haven't tested LDA on them."], "caution": "Some of these results are doubtful; see the notes after them.", "values": {"volume_Å3_per_atom": 9.54, "density_g_per_cm3": 5.1, "formation_energy_eV_per_atom": -0.495, "band_gap_eV": 0.0, "magnetic_order": "ferromagnetic", "net_spin_moment_μB_per_formula_unit": 0.52, "largest_atomic_spin_moment_μB": 0.46}, "structure": {"cell": {"a": 4.057}, "sites": [["Ce", "1a", 0, 0, 0], ["B", "6f", 0.1986, 0.5, 0.5]], "relaxed_in": "LDA", "starting_structure": "a measured one from the Crystallography Open Database", "before_relaxation": {"space_group": "Pm-3m", "cell": {"a": 4.141}, "sites": [["Ce", "1a", 0, 0, 0], ["B", "6f", 0.2011, 0.5, 0.5]]}}, "measured": ["Measured at 298 K: a = 4.141 Å (Tanaka and Ōnuki, Acta Crystallographica B, 2002; COD 2103136). The relaxed volume is 6.0% smaller. In the measured cell, the relaxed fractional coordinates put every atom within 0.01 Å of its measured place."], "notes_on_the_results": {"notes": ["Relaxed CeB₆: space group Pm-3m, 7 atoms in the primitive cell, 9.54 Å³ per atom, 5.10 g/cm³", "Neighbours: Ce has 24 B at 2.98 Å. B has 5 B (1 at 1.61 and 4 at 1.73 Å) and 4 Ce at 2.98 Å.", "Formation energy: −0.495 eV per atom, from fcc Ce (space group Fm-3m) and α-rhombohedral B (space group R-3m).", "Magnetism: ferromagnetic, with a net moment of 0.52 μB per formula unit (μ₀M = 0.091 T). The moments within atomic spheres, whose radii are about 0.4 of each atom's shortest bond and so grow with it, are Ce 0.46 μB. DFT often gives a metal weak moments that the real one lacks, so these may not be real.", "This is the lowest state found from five collinear starts. On the structure relaxed from parallel spins, rougher runs with fewer k-points give the states these energies in meV per Ce, by the share of Ce–Ce pairs that are opposed: parallel, 0; all at 4.06 Å, +1.5; 1/3 at 4.06 Å, +1.7; no moments, +7.2. With the full k-points, and relaxed only where that promised a gain, the best other state lies 5.1 meV per Ce higher. The list leaves out further states, from +7.2 up.", "Band gap (LDA): none, so it is a metal. The density of states at the Fermi level, averaged over about 0.1 eV, is 0.78 per eV per atom. Its spin polarisation is 60%, in favour of the majority spin."]}, "run_times": {"this_calculation": ["LDA single point, 10 runs: from 2 s (7 atoms, 500 k-points, light settings) to 23 s (14 atoms, 9×9×9 k-mesh, spin-polarised) on 4 vCPUs (Intel Xeon), summing to 2.1 min.", "LDA relaxation, 2 runs (7 atoms, 9×9×9 k-mesh, spin-polarised, 5 steps): 25 to 31 s each on 4 vCPUs (Intel Xeon).", "LDA single point with band energies (7 atoms, 1,458 k-points, bands at 140 k-points, spin-polarised): 20 s on 4 vCPUs (Intel Xeon).", "Together these used 13 vCPU-minutes."]}}